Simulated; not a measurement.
{"what": "Modifying a surface, as before an etch: added Cl, on bare AlN(10-10)", "coverage": "4 Cl atoms in the cell, which is 4.3 per nm², or 2/3 for each (1×1) cell of the unreconstructed face", "series": "The coverage changes, through 2, 4, 6, 8 and 12 in the cell.", "method": "Plane-wave PAW DFT in our DFT code, with a smooth cutoff centred on 570 eV, a Γ-centred 2×2 mesh, a dipole correction, and Gaussian smearing of 0.02 eV, extrapolated to zero. Slabs and gases were relaxed in r²SCAN+rVV10. RPBE, rev-vdW-DF2 and HSE06 are single points on the r²SCAN+rVV10 structures and lattice, and of those only rev-vdW-DF2 has dispersion. The cell keeps the untreated lattice, so a modified layer can be strained. Energies have no zero-point, thermal or spin–orbit terms, and none is a barrier. Each slab's energy had a search for lower electronic states, spin-polarised ones included (a lighter one in HSE06). Each gas is the lowest of a few shapes, in each functional's own lowest spin, which needn't be the measured ground state.", "starting_surface": "Al₄₈N₄₈, over 92.6 Å². The slab was cut from the bulk crystal, with 4 bilayers and a bare, relaxed back. The lowest 2 are held.", "search": "Basin hopping with short anneals, on the learned potentials PET-MAD-XS and PET-MAD-S (1.6), which have no spin, tried 5,722 structures, with the added atoms on the surface, in its bonds and beneath it. From the lowest, 200 more were tried on another learned potential. In at least one round the lowest there didn't count, as part of its layer had come off or stood too high. The lowest structures on like materials, at a neighbouring coverage (after a further search) and with other added elements were also tried here, first on a learned potential. The surface's own atoms could move, but none was added or lost. A structure didn't count if a molecule had come off, if two like added atoms had bonded, if one lay among the held atoms, or if it stood over 6 Å above the starting top. DFT calculated 20 of them and relaxed 8, with PET-MAD-S choosing the optimiser's steps. DFT ranked them without spin, apart from the few that had a search for lower states, and then tried 5 of the others again with spin. The lowest in this cell needn't be the real surface's form, nor one that it can reach.", "known_errors": "This surface's values haven't been checked against measurements. On elemental metals, r²SCAN+rVV10 overbound 14 measured adatoms by a mean 12% of their bonds (0.41 eV), and RPBE erred by 5%. Against nine measured enthalpies of reactions among main-group gases, the bare electronic energies were off by a mean 2% (0.16 eV) in r²SCAN+rVV10, 8% in RPBE, 5% in rev-vdW-DF2 and 2% in HSE06. Against four of tungsten's fluorides, which also lack spin–orbit coupling, r²SCAN+rVV10 overbound by a mean 7% (0.9 eV). Removal energies haven't been checked against measurements, and aren't etch rates. They can jump by several eV between coverages, with how well the hole heals. Of about 1,600 whose remaining atoms another calculation also reached, a fifth were over 10% lower with the rest in its lowest known form. RPBE's removal energies can be far below the others'. In one test each on Si, TiN and HfO₂, relaxing the slabs in RPBE at its own volume raised them by 1, 5 and 19% (up to 0.65 eV), which closed under a fifth of that difference. A second search, twice as hard and from another seed, ended over 0.05 eV a cell above or below the first in 3 of 78 plain overlayers, and in 33 of 76 rebuilt layers. Those 33 differed by a median 3% of the mean reaction energy (0.04 eV), and four by over 10%. On the same structures and one k-point, VASP differed from our DFT code by a mean 0.7% in both 173 reaction energies (0.01 eV) and 100 removal energies (0.03 eV). Lower structures can still have been missed. A rebuilt layer's shift of levels depends on the structure that its search ended in, which all the methods share. In 76 such layers a second search moved it by a mean 22% (0.24 eV) in r²SCAN+rVV10, and by up to 2 eV, with a change of sign. It moved 78 plain overlayers' shifts by a mean 4%, and seven of those by 0.05 to 0.5 eV.", "lowest_structure_in_r²SCAN+rVV10": "Back bonds broken in the cell: 4. Added atoms that lie beneath a neighbour: 0. Atoms other than H, N, O, S and halogens that lie over 1.2 Å from the starting places that they best match: 1 Al (up to 1.2 Å). New bonds among the surface's own atoms: 3 Al–N and 1 N–N.", "reaction_energies_eV (negative is downhill)": [{"reaction": "1/2 Cl₂(g) → Cl(surface)", "mean_from_the_starting_surface": {"r²SCAN+rVV10": -2.12, "RPBE": -1.62, "rev-vdW-DF2": -1.87, "HSE06": -1.86}, "methods_on_its_sign": "they agree", "mean_from_2_to_4_in_the_cell": {"r²SCAN+rVV10": -2.14, "RPBE": -1.71, "rev-vdW-DF2": -2.01, "HSE06": -1.96}}, {"reaction": "Cl(g) → Cl(surface)", "mean_from_the_starting_surface": {"r²SCAN+rVV10": -3.43, "RPBE": -2.91, "rev-vdW-DF2": -3.29, "HSE06": -3.17}, "methods_on_its_sign": "they agree"}, {"reaction": "HCl(g) → Cl(surface) + 1/2 H₂(g)", "mean_from_the_starting_surface": {"r²SCAN+rVV10": -1.16, "RPBE": -0.71, "rev-vdW-DF2": -1.01, "HSE06": -0.88}, "methods_on_its_sign": "they agree"}], "taking_off_an_atom": {"about": "The energy to take one atom of the surface into the gas, alone or with ligands from within 5 Å. PET-MAD-S ranked up to 12 unlike atoms that have enough within that reach, mostly with only their own and the nearest others, and DFT relaxed what the easiest of those left behind. That had no further search, so each value is an upper bound on its reaction's energy in this cell. A lone atom was taken from a modified site. Bonds and moves are net changes, since a like atom can drop into the hole. Only these products were tried.", "from_this_surface": [{"leaves_as": "AlCl₃(g)", "its_unpaired_electrons_in_r²SCAN+rVV10": 0, "energy_eV": {"r²SCAN+rVV10": 7.3, "RPBE": 4.91, "rev-vdW-DF2": 6.6, "HSE06": 6.38}, "methods_on_the_sign": "they agree", "bonds_cut": {"Al–N": 3, "Al–Cl": 4}, "net_bonds_gained_by_the_rest": {"Al–N": 1}, "its_ligands": "It had 1 of its 3 ligands, and took 2 from other atoms.", "atoms_tried": 9, "largest_move_of_the_rest_Å": 0.86}]}, "the_modified_layer": {"about": "All in r²SCAN+rVV10, as means over each group. For the surface's own atoms, two numbers are the values before and after the modification. Bonds are judged by distance. A back bond joins two of the starting surface's atoms, other than H and terminal groups, and counts as broken once it's 25% longer or another atom has gone into it. ICOHP (more negative for a stronger covalent bond, and not a bond energy) and the bond order ICOBI come from our DFT code's own, still provisional projection, and compare only between bonds of the same elements. Bader's charges are left out where their basins are in doubt. Löwdin's depend on the projection, and show only trends.", "added_atoms": [{"atoms": "2 Cl, bonded to 1 Al", "height_over_those_Å": 2.06, "Bader_charge_e": -0.84, "Löwdin_charge_e": -0.3, "Cl–Al": {"length_Å": 2.118, "ICOHP_eV": -7.45, "ICOBI": 0.87}}, {"atoms": "2 Cl, bonded to 2 Al", "height_over_those_Å": 1.62, "Bader_charge_e": -0.86, "Löwdin_charge_e": -0.13, "Cl–Al": {"length_Å": 2.316, "range_Å": [2.21, 2.46], "ICOHP_eV": -4.63, "ICOBI": 0.54}}], "lowest_and_highest_added_atom_over_the_starting_top_Å": [0.53, 2.31], "mean_distance_to_the_nearest_like_added_atom_Å": {"Cl": 3.56}, "the_surface's_atoms": [{"atoms": "6 Al, bonded to 1 Cl of the added atoms", "rise_Å": 0.18, "Bader_charge_e": [2.46, 2.49], "change_of_Löwdin_charge_e": -0.08, "back_bonds_an_atom": {"before": 3.3, "kept": 2.8, "broken": 0.5, "new": {"N": 0.2}}, "kept_back_bonds": {"to": "N", "length_Å": [1.843, 1.881], "ICOHP_eV": [-6.03, -5.59], "ICOBI": [0.696, 0.625]}}], "broken_back_bonds_in_the_cell": 4, "the_cell's_net_and_summed_absolute_moments_μB": {"after": [-2.0, 2.0]}}, "levels_eV": {"about": "The edges are the highest filled and lowest empty levels on the mesh, from the vacuum over the top face. The whole slab's are often states of its untreated back, so the upper half's take only levels with a third or more of their weight above about the starting slab's middle, and can jump by 1 eV or more as a level crosses that share. They are a thin slab's, which may be surface states, and aren't the bulk's ionisation energy or electron affinity.", "edges": {"r²SCAN+rVV10": {"before": {"whole_slab": [-5.83, -2.68], "upper_half": [-5.83, -2.68]}, "after": {"whole_slab": [-6.36, -4.24], "upper_half": [-6.36, -4.24]}}, "HSE06": {"before": {"whole_slab": [-6.3, -2.43], "upper_half": [-6.3, -2.43]}, "after": {"whole_slab": [-7.04, -4.06], "upper_half": [-7.04, -3.82]}}}, "rise_of_the_vacuum_level_over_the_held_atoms'_potential": {"r²SCAN+rVV10": 1.64, "RPBE": 1.64, "rev-vdW-DF2": 1.54, "HSE06": 1.75}}, "other_structures": {"others_that_r²SCAN+rVV10_relaxed_to_within_0.01_to_0.2_eV_a_cell": 2, "some_with_other_sites_or_bonds (which needn't be the next lowest)": [{"r²SCAN+rVV10_energy_above_this_one_eV_a_cell": 1.02, "added_atoms": "2 Cl bonded to 1 Al; 2 Cl bonded to 1 Al and 1 N. Broken bonds of the surface's own: 0."}]}, "structure": {"about": "Relaxed in r²SCAN+rVV10, in Cartesian Å, and without its 48 deepest atoms.", "cell": [[10.556, 0.0, 0.0], [-4.685, 8.773, 0.0], [0.0, 0.0, 28.0]], "added": ["Cl 8.29 0.83 13.17", "Cl -2.02 6.97 13.05", "Cl 4.47 5.01 12.77", "Cl 7.10 3.24 11.39"], "others": ["N -0.23 3.76 11.78", "Al 8.46 0.57 11.07", "Al -2.26 7.55 11.03", "N -0.68 4.61 10.94", "Al 0.58 2.23 10.92", "Al 5.47 5.98 10.92", "Al 2.97 4.51 10.88", "N 4.45 1.63 10.84", "N 2.04 6.03 10.82", "N 1.54 0.45 10.82", "N 4.68 7.64 10.73", "Al 5.27 0.07 10.72", "N 7.23 6.19 10.11", "Al 0.43 5.90 10.08", "N -0.58 7.53 10.07", "N 1.97 3.13 10.06", "Al -2.33 4.59 10.05", "N 6.95 0.14 10.03", "N 9.67 1.55 10.02", "Al 2.86 1.47 9.99", "Al 5.33 2.93 9.99", "Al 3.06 7.19 9.93", "N 4.60 4.64 9.91", "Al -4.63 8.67 9.87", "N 8.46 3.91 8.31", "Al 9.37 2.21 8.30", "Al 1.57 3.68 8.27", "N 0.64 5.34 8.25", "Al 6.67 0.74 8.24", "N 5.77 2.42 8.23", "Al -0.80 8.04 8.22", "Al 7.03 6.58 8.20", "N 3.02 0.94 8.18", "Al 4.30 5.13 8.14", "N 3.40 6.79 8.13", "N -4.39 8.24 8.11", "N 0.45 2.44 7.36", "Al -0.97 5.12 7.34", "Al 6.85 3.67 7.34", "N 0.86 8.27 7.34", "N 8.29 0.98 7.33", "N -1.87 6.78 7.33", "Al 4.11 2.20 7.32", "Al 1.73 6.58 7.32", "Al 1.37 0.77 7.32", "N 3.20 3.86 7.31", "Al 4.49 8.07 7.31", "N 5.96 5.33 7.31"]}, "run_times": ["r²SCAN+rVV10 relaxation of the starting surface in our DFT code, with other functionals' single points (96 atoms): 544 s on 16 vCPUs (Intel Xeon).", "r²SCAN+rVV10 relaxations of a gas in our DFT code, with other functionals' single points, 5 runs (1 to 4 atoms): 29 to 291 s each on 8 vCPUs (AMD EPYC).", "relaxations with the treatment undone, on the learned potential PET-MAD-S (1.6): 23 s on 16 vCPUs (Intel Xeon).", "HSE06 single points in our DFT code, from r²SCAN+rVV10's states, 2 runs (96 to 100 atoms): 525 to 994 s each on 32 vCPUs (AMD EPYC 9755).", "basin hopping on the learned potentials PET-MAD-XS and PET-MAD-S (1.6), 3 runs (100 atoms): 843 to 1,094 s each on 16 vCPUs (AMD EPYC).", "random changes to structures, with no calculation: 6 s on 4 vCPUs (AMD EPYC).", "relaxations with a learned potential, and not DFT, 4 runs (100 atoms): 1 to 18 s each on one shared H100.", "r²SCAN+rVV10 relaxations of a coverage's candidates in our DFT code, with other functionals' single points, 2 runs (100 atoms): 2,172 to 5,559 s each on 16 vCPUs (Intel Xeon, Intel Xeon 6975P-C).", "r²SCAN+rVV10 relaxations of the surfaces that products leave behind, in our DFT code, with other functionals' single points (96 atoms): 931 s on 16 vCPUs (AMD EPYC)."]}